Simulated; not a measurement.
{"formula": "Ag8SiSe6", "space_group": "Pmn2_1", "property": "Bader charges", "method": {"name": "r²SCAN, with Bader's analysis of the density", "program": "our DFT code", "known_error": "In our tests on over 100 crystals, our DFT code's and VASP's mean charges of an element differed by 0.01 e in the median, and by about 0.3 e at most, in perchlorates, where our DFT code's match a calculation with all the electrons."}, "notes": ["Sites are numbered by element in the order of the structure's list, and are given only where an element's atoms differ by 0.05 e or more.", "A Bader charge is not an oxidation state: in a salt it's usually smaller, and in an alloy it also counts how the atoms share the space.", "Our own script averages the atoms' charges, and gives any maximum of the density on a bond between two like atoms of a non-metal or metalloid to those atoms.", "The remaining notes are on the crystal's structure and ground state.", "r²SCAN puts Cu's and Ag's filled d levels too high, so such a compound's gap is typically 0.6 to 1.1 eV too narrow, and can close."], "values": {"mean_charges_e": {"Ag": 0.31, "Si": 2.21, "Se": -0.78}, "charges_of_unlike_sites_e": {"Ag1": 0.33, "Ag2": 0.27, "Ag3": 0.3, "Ag4": 0.32, "Ag5": 0.31, "Se1": -0.52, "Se2": -0.9, "Se3": -0.55, "Se4": -0.89, "Se5": -0.9}, "mean_basin_volumes_Å3": {"Ag": 20.2, "Si": 8.3, "Se": 27.0}}, "structure": {"cell": {"a": 7.924, "b": 7.727, "c": 10.828}, "sites": [["Ag", "2a", 0, 0.1207, 0], ["Ag", "2a", 0, 0.2225, 0.4354], ["Ag", "4b", 0.1963, 0.038, 0.2252], ["Ag", "4b", 0.1987, 0.6489, 0.1122], ["Ag", "4b", 0.2089, 0.6039, 0.8211], ["Si", "2a", 0, 0.7505, 0.4758], ["Se", "2a", 0, 0.3189, 0.2002], ["Se", "2a", 0, 0.5115, 0.6021], ["Se", "2a", 0, 0.7884, 0.953], ["Se", "2a", 0, 0.9841, 0.6038], ["Se", "4b", 0.2399, 0.7505, 0.3586]], "relaxed_in": "r²SCAN", "starting_structure": "a calculated one from the Alexandria database"}, "ground_state": {"method": "r²SCAN", "program": "our DFT code", "energy_above_hull_meV_per_atom": 0, "magnetic_order": "none"}, "run_times": {"this_property": ["Our DFT code, r²SCAN single point with Bader charges (30 atoms, 72 k-points): 31 s on 16 vCPUs (AMD EPYC)."]}}